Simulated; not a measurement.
{"formula": "Y3Ga11", "space_group": "Immm", "property": "plasma frequency and Fermi velocity", "method": {"name": "r²SCAN", "program": "The DFT code and BoltzTraP2 26.3.1", "known_error": "In our tests on 28 metals, its plasma frequencies missed the measured ones by 13% in the median and were mostly too high, most of all in the magnets Fe and FeSn, at 1.7 and 2.6 times the measured."}, "notes": ["BoltzTraP2 interpolated the bands from 2392 irreducible k-points. The sums over the Fermi surface are at 300 K, without spin–orbit coupling. The plasma frequency is Drude's, unscreened. All electrons are taken to have one mean free path λ, which isn't calculated. Correlations that make electrons heavier are left out."], "structure": {"cell": {"a": 4.263, "b": 9.779, "c": 12.695}, "sites": [["Y", "2a", 0, 0, 0], ["Y", "4i", 0, 0, 0.3229], ["Ga", "2d", 0.5, 0, 0.5], ["Ga", "4h", 0, 0.2164, 0.5], ["Ga", "8l", 0, 0.2705, 0.1446], ["Ga", "8l", 0, 0.3736, 0.3351]], "relaxed_in": "r²SCAN", "starting_structure": "a calculated one from the Alexandria database"}, "values": {"plasma_frequency_eV": 4.57, "rms_fermi_velocity_1e5_m_per_s": 8.29, "resistivity_times_mean_free_path_1e-16_ohm_m2": 20.7, "lowest_plasma_frequency_eV": 4.36, "highest_plasma_frequency_eV": 4.7, "resistivity_times_mean_free_path_along_best_axis_1e-16_ohm_m2": 19.9, "resistivity_times_mean_free_path_along_worst_axis_1e-16_ohm_m2": 21.6}, "ground_state": {"method": "r²SCAN", "program": "dft", "energy_above_hull_meV_per_atom": 43, "magnetic_order": "none"}, "notes_on_the_results": {"notes": ["The plasma frequency is 4.70 eV along c, 4.65 along a and 4.36 along b, with a root mean square of 4.57. On their own k-mesh, these sums have 0.22 states per eV and atom at the Fermi level.", "The resistivity times λ is 19.9 × 10⁻¹⁶ Ω m² along a, 20.8 along c and 21.6 along b, with a harmonic mean of 20.7."]}, "run_times": {"this_property": ["r²SCAN single point with band energies, 10 runs (14 atoms, 160 k-points): from 12 s (bands at 54 k-points) to 61 s (bands at 1,196 k-points) on 16 vCPUs (AMD EPYC), summing to 5.2 min.", "BoltzTraP2, band interpolation and Boltzmann transport, 5 runs (14 atoms, 6 bands): from 5 s (54 irreducible k-points) to 41 s (2,392 irreducible k-points) on 4 vCPUs (AMD EPYC), summing to 74 s.", "Together these used 88 vCPU-minutes."]}}